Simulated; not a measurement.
{"formula": "SnS", "space_group": "P-1", "property": "lattice thermal conductivity", "of": {"temperature_K": 300}, "method": {"name": "the phonons' Boltzmann equation with three-phonon, four-phonon and isotope scattering, and wave-like tunnelling between branches, on forces from r²SCAN+rVV10", "program": "The DFT code, phono3py 4.13 and FourPhonon 1.3, with our own scripts for the force constants", "known_error": "In our test of r²SCAN+rVV10 near 300 K on 14 crystals of layers or chains, and none of molecules, it was typically a factor of 1.4 from the measured value, and mostly too high."}, "notes": ["The conductivity is a mean over directions, for the perfect lattice as it is at 0 K, whether or not that survives to this temperature.", "The force constants were fitted to the forces in 178 randomly displaced supercells, with Born charges found by perturbation theory with r²SCAN.", "Across weak bonds the value is the least sure: in three layered crystals, other random supercells moved it by 11 to 24%, and the ratio of the best direction to the worst by up to 37%.", "The strongest bonds set the cubic forces' share, which says little of a loosely held atom.", "The carriers' medians are weighted by the heat that each mode carries, and that of the free path needn't be the product of the other two. These medians follow whichever modes still carry the heat, so more scattering can raise them.", "The carriers' speed along a direction is only its part that way, and the figures that name no direction are of the mean.", "Branches are counted from the lowest at each wavevector.", "The phonons' mesh has 1,331 wavevectors, and a listed mode's share of the heat is that of all its equivalent wavevectors together. The modes nearest Γ also stand for the longer waves that the mesh misses, so their shares, and those of the lowest frequencies, depend on the mesh.", "Tunnelling between branches is in the conductivity, and is left out of the shares of the heat and of the medians.", "An element's sites are numbered in the order in which the structure lists them.", "Wavevectors q are in the reciprocal axes of the conventional cell.", "The values leave out spin–orbit coupling."], "caution": "Some of these results are doubtful; see the notes after them.", "values": {"conductivity_W_per_m_K": 1.2, "conductivity_by_axis_W_per_m_K": {"a": 1.7, "b": 1.2, "c": 0.86}, "principal_conductivities_W_per_m_K": [0.79, 1.2, 1.7], "isotopically_pure_conductivity_W_per_m_K": 1.3, "conductivity_in_100_nm_grains_W_per_m_K": 1.1, "conductivity_by_axis_within_one_100_nm_grain_W_per_m_K": {"a": 1.5, "b": 1.0, "c": 0.67}, "frequency_below_which_heat_is_carried_in_100_nm_grains_cm-1": {"50%": 42, "90%": 186}, "percent_of_heat_by_the_lowest_three_branches_in_100_nm_grains": 57, "lattice_thermal_diffusivity_mm2_per_s": 0.79, "isochoric_heat_capacity_MJ_per_m3_K": 1.59, "heat_carriers": {"median_free_path_nm": 9.6, "median_speed_km_per_s": 1.7, "median_lifetime_ps": 5.7, "percent_of_heat_capacity_that_carries_half_the_heat": 1.8}, "heat_carriers_along_the_best_direction": {"median_speed_km_per_s": 1.2, "median_lifetime_ps": 4.0, "percent_of_heat_capacity_that_carries_half_the_heat": 2.8}, "heat_carriers_along_the_worst_direction": {"median_speed_km_per_s": 1.2, "median_lifetime_ps": 12, "percent_of_heat_capacity_that_carries_half_the_heat": 0.27}, "frequency_below_which_heat_is_carried_cm-1": {"50%": 37, "90%": 179}, "percent_of_heat_by_frequency_cm-1": {"0 to 25": 34, "25 to 50": 30, "50 to 75": 9, "75 to 100": 7, "100 to 125": 4, "125 to 150": 2, "150 to 175": 4, "175 to 200": 6, "200 to 225": 2, "over 225": 3}, "percent_of_heat_by_branch": {"1": 24, "2": 22, "3": 18, "4": 2, "5": 2, "6": 2, "7 to 24": 31}, "modes_that_carry_the_most_heat": [{"branch": 3, "at": "q = (0, 1/11, 0)", "equivalent_wavevectors": 2, "frequency_cm-1": 17, "speed_km_per_s": 3.3, "lifetime_ps": 25, "percent_of_heat": 1.5}, {"branch": 3, "at": "q = (0, 0, 1/11)", "equivalent_wavevectors": 2, "frequency_cm-1": 17, "speed_km_per_s": 3.1, "lifetime_ps": 28, "percent_of_heat": 1.5}, {"branch": 1, "at": "q = (0, 0, 1/11)", "equivalent_wavevectors": 2, "frequency_cm-1": 9, "speed_km_per_s": 1.8, "lifetime_ps": 84, "percent_of_heat": 1.4}, {"branch": 2, "at": "q = (1/11, 0, 0)", "equivalent_wavevectors": 2, "frequency_cm-1": 10, "speed_km_per_s": 1.9, "lifetime_ps": 66, "percent_of_heat": 1.4}, {"branch": 2, "at": "q = (0, 1/11, 0)", "equivalent_wavevectors": 2, "frequency_cm-1": 10, "speed_km_per_s": 1.9, "lifetime_ps": 61, "percent_of_heat": 1.3}, {"branch": 3, "at": "q = (0, 1/11, 1/11)", "equivalent_wavevectors": 2, "frequency_cm-1": 20, "speed_km_per_s": 2.9, "lifetime_ps": 28, "percent_of_heat": 1.3}, {"branch": 2, "at": "q = (0, 1/11, 1/11)", "equivalent_wavevectors": 2, "frequency_cm-1": 13, "speed_km_per_s": 1.9, "lifetime_ps": 58, "percent_of_heat": 1.2}, {"branch": 1, "at": "q = (0, 1/11, 0)", "equivalent_wavevectors": 2, "frequency_cm-1": 8, "speed_km_per_s": 1.6, "lifetime_ps": 67, "percent_of_heat": 0.9}], "heat_capacity_weighted_anharmonic_linewidth_percent_of_frequency": 6.0, "cubic_forces_at_classical_thermal_displacements_percent_of_harmonic": 24, "four_phonon_percent_of_heat_carrying_phonons_scattering": 12, "tunnelling_percent_of_conductivity": 14}, "measured": ["Measured on SnS (Pnma): thermal conductivity 1.23 W/(m K) (polycrystal, 295 K, less the electrons' part, laser flash).", "Measured on SnS (Pnma): thermal conductivity 3.03 W/(m K) (single crystal, 298 K, lattice part, before Se alloying).", "Measured on SnS (Pnma): thermal conductivity 2.42 W/(m K) (single crystal, 300 K, light flash and DSC).", "Measured on SnS (Pnma): thermal conductivity 1.918 W/(m K) (polycrystal, 99% dense, 323 K, total conductivity from thermal diffusivity)."], "structure": {"cell": {"a": 5.819, "b": 5.918, "c": 6.058, "alpha": 77.24, "beta": 77.13, "gamma": 89.79}, "sites": [["Sn", "2i", 0.2207, 0.4695, 0.2477], ["Sn", "2i", 0.2765, 0.0718, 0.7425], ["S", "2i", 0.2009, 0.9203, 0.1925], ["S", "2i", 0.3005, 0.5074, 0.804]], "relaxed_in": "r²SCAN+rVV10", "starting_structure": "a calculated one from the Alexandria database"}, "ground_state": {"method": "r²SCAN+rVV10", "program": "dft", "energy_above_hull_meV_per_atom": 17, "magnetic_order": "none"}, "notes_on_the_results": {"notes": ["The direction of the lowest principal value lies 4° from the normal to a and b.", "The conductivity would be 14% higher without four-phonon scattering, and 4% lower in the relaxation-time approximation.", "Our own correction for the longest sound waves, which phono3py's mesh samples poorly, gives 9% of the conductivity.", "The grains' walls are taken to scatter every phonon. The conductivity in grains includes 0.17 W/(m K) of tunnelling, which was calculated again with the walls' scattering added to the modes' widths. The values by axis within one grain include tunnelling.", "Tunnelling isn't calculated again for the mean values without four-phonon scattering and with one isotope of each element, but is held at 0.17 W/(m K).", "By the fitted force constants, the lowest optical mode at Γ is 44 cm⁻¹, moving the atoms mostly along a, with 98% of its kinetic energy on Sn (50% on Sn2 and 48% on Sn1); and the lowest mode of the waves that double the cell, at q = (0, 0, 1/2), is 29 cm⁻¹, with 88% of its kinetic energy on Sn (48% on Sn2 and 40% on Sn1) and 12% on S. Under 40 cm⁻¹ the fit can be off by tens of cm⁻¹, and can hide a weak instability. A mode can be low because its atoms are heavy, so these shares needn't show which atom is held most loosely.", "At 300 K its phonons are strongly damped. Heat then also shifts their frequencies, which is left out, and can change the value by a third or more.", "A separate calculation of its harmonic spectrum, by frozen waves, found no imaginary mode at its own wavevectors.", "The remaining notes are on the crystal's structure and ground state.", "The crystal lies 17 meV per atom above another structure of this formula, a measured one (COD 8104281) in space group Pnma.", "At its size, the gap in r²SCAN+rVV10 is typically 20 to 40% too narrow, by our tests, and can be under half the real one."]}, "run_times": {"this_property": ["Drawing of randomly displaced supercells: 1 s on 4 vCPUs (Intel Xeon).", "r²SCAN+rVV10 single point, 140 runs: from 5 s (32 atoms, 2×2×2 k-mesh) to 21 s (40 atoms, 6 k-points) on 16 vCPUs, summing to 23 min.", "r²SCAN+rVV10 single point, 42 runs: from 10 s (24 atoms, 2×2×2 k-mesh) to 25 s (24 atoms, 12 k-points) on 4 vCPUs, summing to 12 min.", "r²SCAN DFPT permittivity and Born charges with their ground state (8 atoms, 120 k-points, 432-point k-mesh for the density and further k-points of its own for the field's response): 2.3 min on 16 vCPUs (Intel Xeon).", "phono3py and FourPhonon, phonon Boltzmann transport with three-phonon scattering and randomly sampled four-phonon processes, after a fit of force constants to given forces (8 atoms, 1,331 three-phonon q-points): 8.8 min on 16 vCPUs (Intel Xeon).", "Together these used 9.8 vCPU-hours."]}}